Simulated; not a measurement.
{"formula": "Rb2CdCr2O8·2H2O", "space_group": "P-1", "property": "orbital make-up of the electronic states", "method": {"name": "r²SCAN, with Löwdin's projections of the states", "program": "our DFT code", "known_error": "In our tests on 61 crystals, our DFT code and VASP agreed within 0.05 eV on a centre and 1 point on a share nine times in ten, but another choice of orbitals often changes a share by 10 to 60% of itself, and typically moves a centre by 0.1 eV, or by 0.3 for an early metal's d and 0.7 for a metal's p."}, "notes": ["Our DFT code projects the states on free atoms' orbitals, made orthogonal by Löwdin's method, and our own script averages over energy, so counts and shares are approximate.", "A shell's centre is the mean energy of the middle 80% of its filled states, over all its element's atoms, and its marks are the means around their 10% and 90% points. Its count includes its share of the bonds, so a formally empty shell has one too.", "What a shell has below the lowest energy that is counted, as in the 2s bands of N, O and F, is left out, so its count can be short.", "In our tests against measurement (in arXiv:1505.05245 and arXiv:2007.11150), r²SCAN put the d states of Zn and Cd 1.6 to 3.2 eV too high.", "Energies are from the valence-band top, and states are counted down to −12 eV, or −17 for Rb 4p and Cd 4d. A shell may have gaps between its marks, so its centre is a mean and needn't be a level. Weight in a distant band can pull a mark far out, and the centre too.", "The shares of the highest filled and the lowest empty state are means over any states that are degenerate with them. Those within 0.3 eV can differ, since a flatter band nearby can outweigh that state.", "The rest of the states lies in shells that aren't named, such as most elements' outer s, or in no orbital, as between the atoms. Most metals' empty p shells aren't projected on, so their neighbours' counts and shares take in part of that weight.", "These states are calculated without spin–orbit coupling, which would split Rb 4p.", "The remaining notes are on the crystal's structure and ground state.", "In a chromate or an alkali metal's vanadate, the gap in r²SCAN can be too wide, as four were by 15 to 23% in our tests."], "structure": {"cell": {"a": 6.818, "b": 7.713, "c": 11.365, "alpha": 72.77, "beta": 75.24, "gamma": 69.06}, "sites": [["Rb", "2i", 0.2001, 0.2474, 0.0981], ["Rb", "2i", 0.2644, 0.73, 0.4215], ["Cd", "2i", 0.2489, 0.031, 0.7532], ["Cr", "2i", 0.2689, 0.2232, 0.4154], ["Cr", "2i", 0.2661, 0.7713, 0.0756], ["O", "2i", 0.0604, 0.3815, 0.3612], ["O", "2i", 0.1073, 0.8812, 0.1863], ["O", "2i", 0.1505, 0.6482, 0.0403], ["O", "2i", 0.19, 0.098, 0.5536], ["O", "2i", 0.2499, 0.7214, 0.7689], ["O", "2i", 0.2817, 0.3269, 0.7247], ["O", "2i", 0.3218, 0.9338, 0.9505], ["O", "2i", 0.393, 0.0792, 0.3183], ["O", "2i", 0.4315, 0.3286, 0.4256], ["O", "2i", 0.4901, 0.6336, 0.1248], ["H", "2i", 0.1544, 0.4347, 0.7064], ["H", "2i", 0.3154, 0.6299, 0.8386], ["H", "2i", 0.3431, 0.3481, 0.7866], ["H", "2i", 0.3588, 0.6923, 0.6955]], "relaxed_in": "r²SCAN", "starting_structure": "a calculated one from the Materials Project"}, "values": {"filled_shells": {"Rb 4p": {"electrons_per_atom": 6.0, "centre_eV": -8.15, "lower_mark_eV": -8.2, "upper_mark_eV": -7.9}, "Cd 4d": {"electrons_per_atom": 9.9, "centre_eV": -5.9, "lower_mark_eV": -6.4, "upper_mark_eV": -3.9}, "Cr 3d": {"electrons_per_atom": 3.9, "centre_eV": -3.38, "lower_mark_eV": -4.1, "upper_mark_eV": -2.9}, "O 2p": {"electrons_per_atom": 4.8, "centre_eV": -2.14, "lower_mark_eV": -5.3, "upper_mark_eV": -0.3}, "H 1s": {"electrons_per_atom": 0.3, "centre_eV": -6.9, "lower_mark_eV": -7.6, "upper_mark_eV": -4.0}}, "shares_within_0.3_eV_of_the_valence_band_top_percent": {"O 2p": 96, "Cd 4d": 3, "the rest": 1}, "shares_within_0.3_eV_of_the_conduction_band_bottom_percent": {"Cr 3d": 53, "O 2p": 37, "H 1s": 1, "the rest": 9}, "shares_of_the_highest_filled_state_percent": {"O 2p": 95, "Cd 4d": 4, "Cr 3d": 1, "the rest": 1}, "shares_of_the_lowest_empty_state_percent": {"Cr 3d": 52, "O 2p": 31, "H 1s": 2, "the rest": 15}}, "ground_state": {"method": "r²SCAN", "program": "our DFT code", "energy_above_hull_meV_per_atom": 0, "magnetic_order": "none"}, "notes_on_the_results": {"notes": ["The highest energy at which Rb 4p holds most of the states is −8.02 eV, and the next band begins 0.50 eV above that."]}, "run_times": {"this_property": ["Our DFT code, r²SCAN single point with density of states (38 atoms, 48 k-points, 432-point k-mesh for the density of states): 2.1 min on 16 vCPUs (AMD EPYC)."]}}